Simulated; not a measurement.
{"material": "amorphous Mo₇₂Ti₁₆Si₁₂", "nominal_atomic_percent": {"Mo": 72.0, "Si": 12.0, "Ti": 16.0}, "how_its_cells_were_made": "The learned potential PET-MAD-S 1.6 cooled 6 melts of about 100 atoms (starting temperature 2500 K) at 27 to 84 K/ps, with its pressure corrected to DFT's, to 45% of their starting temperature, and then to 300 K in a few ps. VASP, in r²SCAN at one k-point, without spin, then relaxed each glass's atoms and volume at 0 K. So fast a quench leaves more disorder than a real glass has, and the composition may really crystallise or unmix.", "cell": "Number 6 of 6. One cell's values scatter about the glass's.", "atoms_in_the_cell": {"Mo": 72, "Si": 12, "Ti": 16}, "structure": {"method": "A learned potential's quench, relaxed in r²SCAN by VASP.", "cubic_cell_side_angstrom": 11.609, "positions_angstrom": {"Mo": [[4.0, 6.44, 3.97], [0.78, 2.11, 7.04], [11.35, 9.31, 5.32], [1.05, 11.47, 3.88], [10.33, 3.61, 5.85], [6.93, 7.34, 4.63], [1.02, 0.2, 10.81], [1.12, 3.78, 1.62], [9.41, 10.61, 6.43], [1.3, 2.48, 9.57], [1.06, 5.03, 8.2], [5.78, 3.21, 11.4], [8.65, 3.26, 10.86], [3.05, 4.28, 10.38], [2.37, 8.59, 5.0], [6.25, 2.62, 2.89], [3.06, 3.4, 7.5], [1.25, 9.06, 0.27], [9.31, 1.69, 7.29], [4.35, 4.25, 1.88], [5.58, 11.43, 8.69], [7.08, 3.11, 5.85], [2.13, 6.85, 10.41], [11.39, 6.72, 5.87], [3.89, 9.2, 8.48], [5.51, 4.23, 8.64], [10.38, 6.02, 8.18], [7.24, 2.16, 8.85], [8.62, 5.55, 5.35], [7.57, 10.02, 4.87], [8.37, 10.83, 8.96], [11.28, 0.11, 8.36], [3.52, 10.88, 3.8], [6.93, 11.38, 2.52], [8.59, 3.72, 3.55], [9.89, 8.48, 1.0], [5.58, 7.0, 2.03], [7.22, 7.54, 0.13], [2.51, 10.99, 1.43], [8.52, 1.69, 1.43], [9.78, 7.97, 3.92], [1.45, 7.67, 7.69], [8.65, 6.31, 2.45], [10.57, 2.07, 3.02], [9.66, 0.82, 10.36], [6.15, 7.19, 8.95], [1.43, 9.72, 9.31], [11.0, 11.23, 1.22], [4.34, 3.6, 4.91], [1.1, 2.72, 4.51], [2.75, 2.2, 0.31], [8.37, 1.2, 4.56], [4.4, 7.75, 6.35], [9.58, 10.71, 3.21], [5.55, 0.84, 4.6], [7.21, 4.63, 1.24], [10.43, 3.3, 8.95], [6.25, 9.53, 10.19], [5.27, 9.08, 4.06], [10.7, 8.91, 8.02], [5.45, 9.8, 1.26], [8.7, 8.21, 9.69], [9.42, 5.88, 11.05], [5.06, 1.87, 7.08], [0.55, 9.07, 2.72], [5.71, 5.5, 6.37], [11.47, 6.52, 1.49], [4.87, 5.81, 11.17], [4.41, 10.73, 6.3], [8.39, 10.38, 0.37], [4.86, 0.99, 1.33], [11.12, 4.98, 3.74]], "Si": [[2.95, 1.25, 5.66], [7.64, 8.8, 2.46], [10.83, 0.82, 5.34], [1.28, 6.81, 3.66], [1.06, 1.34, 1.92], [3.32, 8.58, 2.36], [10.59, 10.01, 10.48], [7.13, 5.26, 10.3], [6.25, 5.02, 3.77], [2.45, 4.56, 3.49], [10.02, 4.24, 1.42], [7.13, 0.33, 6.72]], "Ti": [[4.42, 1.95, 9.78], [2.78, 0.5, 8.26], [1.55, 10.61, 6.57], [6.74, 0.59, 11.15], [6.62, 9.3, 7.29], [8.21, 4.65, 8.04], [2.61, 6.26, 1.32], [3.7, 6.18, 8.38], [2.23, 5.53, 5.84], [4.1, 8.28, 11.22], [0.21, 4.81, 10.85], [3.8, 11.02, 10.77], [11.32, 7.52, 10.31], [3.26, 1.95, 3.1], [8.74, 7.7, 6.72], [11.1, 2.26, 0.18]]}}, "density": {"method": "The volume that VASP's r²SCAN gave after the learned potential's quench.", "known_error": "Against 31 measured amorphous metals it was 3% high on average, and its root-mean-square error in a change was 9%.", "g_per_cm3": 8.5}, "resistivity": {"method": "Calculated by the Kubo–Greenwood formula, in r²SCAN without spin, by our plane-wave PAW DFT code, at 500 eV on a shifted 3×3×3 mesh. The formula's delta function is broadened to a half-width of 0.1 eV at 1/e of its height. The conductivity is averaged over the axes. The structure is VASP's relaxed one, with no thermal motion, so the temperature enters only by the Fermi function. Spin–orbit coupling, localisation beyond the cell, and a real sample's impurities, voids and surfaces are left out.", "known_error": "It narrowly missed our bar on 93 measured amorphous metals with under 40% of Mn, Fe and Co. It was about 10% low on average, and the root-mean-square error of the logarithm was 26% (32% among films), against 53% for one constant. By a split made afterwards, the 71 that are based on transition metals give 21% against 28%, with 83% of clearly different pairs in the right order, where our bar is 85%. All ten that measure over 300 µΩ cm came out at 0.4 to 0.7 of that. Only one of the 93 held nitrogen, and none was a boride or phosphide of an early transition metal.", "cautions": ["Some of these results are doubtful; see the notes after them."], "at_300_k_microohm_cm": 127.0, "at_other_broadenings_microohm_cm": {"0.05 eV": 128.0, "0.2 eV": 123.0, "0.4 eV": 120.0}, "notes_on_the_results": {"cautions": ["In this cell, the program found no broadening at which the conductivity is level at 300 K.", "Among the checked alloys that were calculated at 100 to 200 µΩ cm, one constant did as well as this method (22%), so a small difference from another such alloy may not be real."]}}, "density_of_states": {"method": "Our sums over the same levels, in r²SCAN without spin, by our plane-wave PAW DFT code, each broadened by exp(−x²/s²) with s = 0.15 eV, and counting both spins.", "known_error": "It wasn't checked against measurements. A measured Sommerfeld coefficient is larger than the bare one, by the electrons' coupling to vibrations and spins.", "at_the_fermi_level_per_ev_and_atom": 0.78}, "run_times": ["r²SCAN ground state and Kubo–Greenwood sums in our DFT code (100 atoms): 244 s on 16 vCPUs (AMD EPYC)."]}